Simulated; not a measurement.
{"material": "amorphous SiO₂/largely crystalline HfO₂ with an oxide layer of 75% Mo and 25% Tc", "family": "dipole layers between amorphous silica and largely crystalline hafnia", "design": {"dopant": "Tc", "codopant": "Mo", "share": 75}, "added_cations_1e14_per_cm2": {"Mo": 5.44, "Tc": 1.81}, "method": "Learned potentials made this structure. NEP89 quenched the two films, and PET-MAD relaxed them, and then, with every mass set to 25 u, melted the middle of the stack at 5000 K, held it at 3200 K for 4.5 ps, cooled it to 1400 K in 9 ps and then to 100 K, and relaxed it. r²SCAN at 500 eV (PAW, Γ point, dipole correction) then relaxed it for up to 12 steps, towards 0.12 eV/Å. Atoms tagged 0 stayed where the potentials put them, and those tagged 2 moved as one body. The undoped stacks' and crystalline oxides' values were calculated beforehand in the DFT code, with the same PAW files. A threshold shift is the vacuum step of a blank, which is the same stack with a layer of HfO₂, less this stack's. In trials with Tc alone, no chain of bonds joined the silica to the hafnia in 8 of 11 cells. The shift of such a cell is that of two separate faces with the oxide between them, and not of a bonded gate stack.", "check_against_measurements": "This method missed its check: for six elements, differences between mean shifts were 0.32 V off, where 0.25 was allowed and predicting no change gives 0.44. That supports a large change's direction, and not its size. The other quantities are unchecked. No measured shift was compared for Mo. No measured shift was compared for Tc.", "limits": "There is no silicon channel, gate metal or fixed charge, and the layer was put at the interface by hand. The potentials have no explicit long-range electrostatics. PET-MAD's energies favour large dipoles more than r²SCAN's do, so it probably exaggerates differences between layers. The slab's free faces can set its gap. The melt's height is fixed by an assumed volume for each oxide, which the added thickness mostly repeats.", "note": "This is one small glass. Its step scatters from glass to glass by 0.6 to 1.2 V, depending on the layer, so only the mean of many is a prediction. A state's shares are as the DFT code divides it among the atoms, and another division would give other shares.", "zero_of_the_shifts": "The blank only adds HfO₂ to HfO₂, which should shift nothing, yet its vacuum step lies 0.26 ± 0.05 V from that of the stack with no layer, for an unknown cause. So the zero of these shifts is unsure by about that much, and those from the blank were mostly more negative than the measured ones.", "r2SCAN": {"vacuum_step_hafnia_less_silica_eV": -1.287, "slab_gap_eV": 1.189, "highest_filled_state_shares": {"O": 0.94, "Si": 0.0, "Hf": 0.06, "Mo": 0.0, "Tc": 0.0}, "lowest_empty_state_shares": {"O": 0.48, "Si": 0.0, "Hf": 0.03, "Mo": 0.0, "Tc": 0.49}, "threshold_shift_V": -0.331, "largest_force_left_eV_per_angstrom": 0.096, "dopants": {"Mo": {"effective_coordination_number": 3.73, "oxygen_bond_angstrom": 1.766, "share_of_its_oxygens_on_Si": 0.25, "share_of_its_oxygens_on_Hf": 0.42}, "Tc": {"effective_coordination_number": 4.42, "oxygen_bond_angstrom": 1.773, "share_of_its_oxygens_on_Si": 0.3, "share_of_its_oxygens_on_Hf": 0.4}}, "Si_O_Si_bridges": 43, "oxygens_on_one_Si": 10, "O_O_bonds": 0}, "structure_from_the_learned_potentials": {"cell_angstrom": [10.5, 10.5, 32.0], "elements": "O O O O O O Si Si O Si Si O Si Si O O O Si O O O O O Si O Si O O O O O O Si O O Si Si Si O Si O O O O Si O O O Si O O Si Si Si O Si O O O Si O Si O O O Si O O O Si O O O Hf O Hf O O Hf O O O O O Hf Hf O O O O O O Hf O Hf O O O O Hf O O O O O O Hf Hf Hf Hf O O Hf O O O Hf Hf O O O Hf O O O Hf Hf Hf O Hf O O O Hf Hf O O Hf O O O O O Hf O O O O O Mo Mo O O O O O O Tc O Mo O O O Mo Mo O O O Mo O O O O Tc O O O", "tags": "010010110101110000001111100001100101110110010101000011100010001111111111211221122212122212112112111122211112121122222122212122222121121112112111111111111111111111111111111111111", "positions_angstrom": [[6.141, 8.973, 7.759], [0.943, 3.912, 13.619], [9.391, 1.949, 9.519], [10.166, 5.298, 6.713], [0.876, 7.605, 10.208], [6.963, 2.756, 8.872], [8.282, 3.278, 9.66], [10.273, 9.612, 17.756], [1.742, 6.793, 5.941], [3.96, 10.396, 10.784], [8.683, 5.002, 7.319], [8.949, 0.718, 11.59], [9.885, 1.772, 12.411], [3.665, 8.492, 12.829], [5.403, 3.307, 6.914], [3.148, 7.397, 8.118], [1.824, 9.548, 8.442], [3.17, 6.574, 6.713], [3.683, 3.306, 8.892], [4.172, 9.455, 9.508], [4.461, 1.409, 10.575], [2.376, 0.045, 11.12], [0.188, 7.065, 12.798], [1.207, 3.842, 11.985], [5.909, 6.169, 11.567], [0.199, 6.823, 6.463], [8.494, 9.266, 7.035], [4.538, 7.1, 5.985], [6.724, 8.22, 5.464], [4.608, 9.537, 11.999], [0.536, 8.144, 17.825], [7.877, 6.436, 7.098], [0.592, 8.653, 9.029], [10.336, 3.073, 11.503], [10.077, 9.801, 9.512], [9.033, 0.432, 9.969], [1.278, 6.907, 11.595], [5.656, 6.291, 13.184], [7.638, 0.006, 9.273], [8.403, 6.263, 14.77], [4.687, 7.521, 13.61], [3.407, 5.007, 6.965], [8.854, 4.558, 8.893], [9.245, 7.639, 14.703], [5.357, 8.448, 6.402], [9.195, 2.435, 13.706], [4.016, 9.436, 6.744], [0.785, 1.116, 12.914], [8.147, 7.855, 6.253], [7.968, 3.675, 6.634], [6.979, 1.038, 6.926], [7.304, 10.127, 7.747], [3.794, 2.893, 10.466], [5.936, 4.934, 10.455], [6.995, 6.525, 14.062], [4.506, 4.257, 7.88], [0.11, 7.644, 7.865], [5.345, 5.358, 8.794], [0.373, 9.315, 12.058], [3.329, 9.028, 8.193], [9.567, 7.525, 5.485], [6.842, 2.643, 7.262], [7.389, 4.152, 10.783], [1.391, 6.494, 21.809], [10.408, 10.478, 19.087], [1.59, 10.301, 12.496], [1.371, 5.308, 11.355], [2.561, 9.508, 13.55], [5.06, 4.893, 13.834], [9.981, 3.717, 14.356], [9.118, 5.047, 14.047], [8.74, 9.083, 17.419], [10.32, 3.53, 26.534], [5.072, 2.812, 22.472], [1.379, 0.82, 21.458], [10.318, 10.22, 25.009], [5.068, 9.102, 24.722], [6.941, 4.877, 22.923], [5.101, 8.642, 22.575], [5.068, 6.38, 24.522], [5.069, 3.851, 24.712], [6.816, 3.531, 26.532], [6.806, 9.7, 23.009], [8.568, 9.106, 24.716], [6.999, 5.671, 21.118], [6.818, 4.969, 25.002], [10.321, 6.336, 26.474], [10.316, 1.087, 26.486], [5.214, 5.987, 19.983], [1.567, 9.101, 24.717], [10.384, 4.412, 22.895], [3.679, 7.263, 22.093], [1.567, 7.628, 26.106], [3.233, 9.666, 22.999], [1.424, 3.987, 18.669], [8.569, 3.856, 24.72], [6.854, 2.317, 23.091], [6.712, 10.142, 19.055], [2.24, 1.66, 14.927], [9.89, 0.358, 20.995], [5.076, 1.13, 24.525], [8.568, 6.383, 24.52], [3.315, 8.776, 26.536], [3.275, 4.377, 19.446], [3.443, 1.634, 21.89], [1.144, 5.897, 19.481], [8.386, 8.392, 22.547], [1.568, 2.382, 26.111], [10.356, 5.369, 21.076], [5.068, 7.63, 26.109], [3.27, 3.949, 22.847], [1.747, 5.351, 17.048], [10.32, 4.967, 25.003], [3.319, 6.334, 26.478], [1.573, 6.378, 24.52], [10.316, 8.778, 26.533], [3.318, 10.215, 25.008], [1.556, 2.714, 22.451], [6.818, 6.337, 26.477], [6.819, 8.779, 26.535], [8.569, 1.135, 24.525], [3.105, 6.246, 20.425], [1.57, 3.848, 24.716], [3.314, 10.449, 16.753], [3.32, 3.528, 26.533], [3.319, 4.966, 25.003], [8.567, 7.633, 26.104], [5.07, 2.383, 26.107], [3.321, 1.086, 26.477], [8.505, 3.128, 22.54], [1.564, 1.128, 24.528], [8.58, 9.436, 20.967], [6.57, 7.426, 22.006], [6.818, 10.221, 25.01], [5.21, 4.189, 18.918], [10.398, 9.251, 22.823], [5.764, 1.142, 21.151], [8.569, 2.382, 26.111], [10.071, 1.869, 22.49], [2.661, 7.697, 16.027], [6.823, 1.088, 26.485], [5.644, 2.223, 18.633], [1.048, 3.52, 20.673], [1.725, 8.219, 22.699], [2.758, 7.476, 11.95], [2.456, 2.983, 11.386], [1.884, 2.355, 17.644], [8.232, 1.962, 17.756], [7.187, 4.434, 18.208], [2.0, 0.963, 16.442], [2.004, 7.08, 17.437], [6.164, 7.778, 17.232], [1.956, 9.056, 20.802], [4.703, 4.354, 16.835], [5.8, 3.752, 20.851], [7.847, 6.853, 19.211], [8.186, 8.459, 12.177], [3.007, 0.059, 20.83], [9.438, 10.017, 14.062], [7.766, 7.518, 17.625], [8.333, 6.144, 16.428], [3.074, 0.638, 19.288], [4.824, 3.953, 11.079], [6.722, 1.199, 19.703], [8.54, 3.584, 17.361], [9.905, 3.529, 15.961], [3.229, 7.365, 18.733], [8.565, 4.316, 20.891], [5.462, 3.809, 15.308], [4.975, 2.248, 14.958], [4.522, 9.588, 20.873], [0.394, 10.438, 16.506], [8.358, 1.67, 20.552], [9.54, 8.617, 13.135], [8.99, 6.719, 21.596], [9.852, 4.069, 18.483], [7.197, 3.738, 15.675]]}, "structure_after_r2SCAN": {"cell_angstrom": [10.5, 10.5, 32.0], "elements": "O O O O O O Si Si O Si Si O Si Si O O O Si O O O O O Si O Si O O O O O O Si O O Si Si Si O Si O O O O Si O O O Si O O Si Si Si O Si O O O Si O Si O O O Si O O O Si O O O Hf O Hf O O Hf O O O O O Hf Hf O O O O O O Hf O Hf O O O O Hf O O O O O O Hf Hf Hf Hf O O Hf O O O Hf Hf O O O Hf O O O Hf Hf Hf O Hf O O O Hf Hf O O Hf O O O O O Hf O O O O O Mo Mo O O O O O O Tc O Mo O O O Mo Mo O O O Mo O O O O Tc O O O", "tags": "010010110101110000001111100001100101110110010101000011100010001111111111211221122212122212112112111122211112121122222122212122222121121112112111111111111111111111111111111111111", "positions_angstrom": [[6.141, 8.973, 7.759], [0.997, 3.877, 13.606], [9.391, 1.949, 9.519], [10.166, 5.298, 6.713], [0.906, 7.601, 10.202], [6.963, 2.756, 8.872], [8.287, 3.271, 9.655], [10.566, 9.2, 17.855], [1.742, 6.793, 5.941], [4.011, 10.381, 10.798], [8.683, 5.002, 7.319], [8.996, 0.692, 11.593], [9.944, 1.74, 12.402], [3.74, 8.429, 12.81], [5.403, 3.307, 6.914], [3.148, 7.397, 8.118], [1.824, 9.548, 8.442], [3.17, 6.574, 6.713], [3.683, 3.306, 8.892], [4.172, 9.455, 9.508], [4.513, 1.393, 10.565], [2.438, 0.041, 11.158], [0.287, 7.01, 12.796], [1.26, 3.815, 11.971], [5.952, 6.132, 11.595], [0.199, 6.823, 6.463], [8.494, 9.266, 7.035], [4.538, 7.1, 5.985], [6.724, 8.22, 5.464], [4.671, 9.495, 11.989], [0.676, 7.672, 18.041], [7.877, 6.436, 7.098], [0.592, 8.653, 9.029], [10.403, 3.034, 11.485], [10.077, 9.801, 9.512], [9.037, 0.429, 9.973], [1.348, 6.876, 11.565], [5.76, 6.242, 13.224], [7.638, 0.006, 9.273], [8.468, 6.25, 14.848], [4.737, 7.445, 13.612], [3.407, 5.007, 6.965], [8.854, 4.558, 8.893], [9.393, 7.574, 14.774], [5.357, 8.448, 6.402], [9.239, 2.421, 13.676], [4.016, 9.436, 6.744], [0.834, 1.082, 12.928], [8.147, 7.855, 6.253], [7.968, 3.675, 6.634], [6.979, 1.038, 6.926], [7.304, 10.127, 7.747], [3.83, 2.871, 10.458], [5.959, 4.922, 10.462], [7.12, 6.562, 14.044], [4.506, 4.257, 7.88], [0.11, 7.644, 7.865], [5.345, 5.358, 8.794], [0.443, 9.288, 12.082], [3.329, 9.028, 8.193], [9.567, 7.525, 5.485], [6.842, 2.643, 7.262], [7.41, 4.135, 10.787], [1.736, 6.054, 21.881], [10.732, 10.086, 19.174], [1.66, 10.27, 12.529], [1.427, 5.275, 11.321], [2.631, 9.426, 13.549], [5.28, 4.828, 13.929], [10.054, 3.656, 14.371], [9.192, 5.004, 14.187], [9.003, 8.857, 17.462], [10.672, 2.979, 26.61], [5.474, 2.397, 22.521], [1.733, 0.368, 21.537], [10.67, 9.669, 25.085], [5.42, 8.551, 24.797], [7.247, 4.345, 22.978], [5.458, 8.191, 22.654], [5.42, 5.829, 24.598], [5.421, 3.299, 24.788], [7.168, 2.98, 26.607], [7.153, 9.237, 23.07], [8.92, 8.554, 24.792], [7.332, 5.222, 21.186], [7.17, 4.418, 25.078], [10.673, 5.785, 26.55], [10.668, 0.536, 26.562], [5.514, 5.551, 20.066], [1.919, 8.549, 24.793], [10.724, 3.959, 22.968], [4.018, 6.858, 22.11], [1.919, 7.077, 26.182], [3.583, 9.202, 23.065], [1.742, 3.528, 18.734], [8.921, 3.304, 24.796], [7.214, 1.814, 23.155], [7.116, 9.771, 19.111], [2.364, 1.353, 14.947], [10.239, -0.071, 21.085], [5.428, 0.578, 24.601], [8.92, 5.832, 24.595], [3.667, 8.225, 26.612], [3.588, 3.934, 19.496], [3.807, 1.195, 21.927], [1.459, 5.448, 19.552], [8.737, 7.941, 22.604], [1.92, 1.83, 26.186], [10.697, 4.927, 21.162], [5.42, 7.078, 26.184], [3.633, 3.503, 22.918], [1.972, 4.897, 17.123], [10.672, 4.416, 25.078], [3.671, 5.783, 26.554], [1.925, 5.826, 24.596], [10.668, 8.227, 26.609], [3.67, 9.664, 25.084], [1.91, 2.259, 22.52], [7.169, 5.786, 26.553], [7.17, 8.228, 26.61], [8.921, 0.584, 24.601], [3.43, 5.812, 20.465], [1.922, 3.297, 24.792], [3.777, 10.221, 16.604], [3.671, 2.977, 26.609], [3.671, 4.415, 25.079], [8.919, 7.082, 26.18], [5.422, 1.832, 26.183], [3.673, 0.535, 26.553], [8.847, 2.669, 22.591], [1.916, 0.577, 24.604], [8.93, 9.008, 21.045], [6.912, 6.937, 22.147], [7.17, 9.67, 25.086], [5.514, 3.795, 18.959], [10.748, 8.799, 22.894], [6.129, 0.742, 21.184], [8.921, 1.831, 26.187], [10.428, 1.422, 22.599], [2.661, 7.352, 16.152], [7.175, 0.537, 26.561], [5.982, 1.842, 18.673], [1.387, 3.075, 20.751], [2.076, 7.768, 22.764], [2.835, 7.437, 11.9], [2.508, 2.95, 11.393], [2.197, 1.91, 17.705], [8.513, 1.6, 17.781], [7.501, 4.098, 18.278], [2.333, 0.575, 16.443], [2.15, 6.628, 17.575], [6.233, 7.769, 17.448], [2.325, 8.616, 20.867], [4.983, 4.136, 16.923], [6.168, 3.326, 20.877], [7.971, 6.609, 19.292], [8.314, 8.412, 12.277], [3.376, -0.387, 20.904], [9.579, 9.988, 14.104], [7.835, 7.432, 17.78], [8.279, 6.123, 16.478], [3.386, 0.158, 19.342], [4.853, 3.935, 11.074], [7.085, 0.836, 19.741], [8.828, 3.235, 17.426], [10.076, 3.335, 15.959], [3.483, 6.918, 18.767], [8.909, 3.884, 20.949], [5.69, 3.651, 15.349], [5.113, 2.132, 14.944], [4.914, 9.202, 20.947], [0.82, 9.925, 16.618], [8.715, 1.265, 20.637], [9.676, 8.558, 13.222], [9.311, 6.279, 21.631], [10.166, 3.629, 18.544], [7.405, 3.475, 15.748]]}, "run_times": ["melt and quench of 2 cells with the learned potential PET-MAD, 64 runs (177 atoms): 2,484 to 8,202 s each on 4 vCPUs (AMD EPYC, Intel Xeon).", "r²SCAN relaxation, 128 runs (177 atoms): 149 to 1,150 s each on 16 vCPUs (AMD EPYC, Intel Xeon).", "HSE06 single point, 4 runs (177 atoms): 838 to 1,922 s each on 16 vCPUs (AMD EPYC, Intel Xeon)."]}